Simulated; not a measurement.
{"material": "amorphous Sb₃₀Te₇₀", "family": "infrared chalcogenide glasses", "design": {"base": "Te", "second": "Sb", "second_percent": 30, "third": null, "third_percent": 0, "fourth": null, "fourth_percent": 0}, "nominal_atomic_percent": {"Sb": 30.0, "Te": 70.0}, "method": "A learned potential (a NEP) cooled 6 melts of about 100 atoms (starting temperature 1200 K) at 0.7 to 6.3 K/ps, under 0.3 GPa, and another, PET-MAD, annealed them. r²SCAN+rVV10 then relaxed each glass's atoms and volume at 0 K. The melts were cooled under a load, which was chosen to bring six trial glasses near their measured densities. So fast a quench leaves more disorder than a real glass has, and the composition may really crystallise or unmix. The cells were relaxed in r²SCAN+rVV10 at one k-point, without spin, first by VASP and then more tightly by our DFT code, which moved a cell's atoms by up to 1.61 Å. The density, the neighbours, the spectrum and HSE06's levels are our DFT code's, of the cells as it left them. The moduli, the formation energy and any dielectric constant are VASP's, of the cells as VASP had left them. A cell counts as relaxed if no force is over 0.15 eV/Å. A learned potential proposes how the ions follow a strain or a field, and directions in which it slides are pinned. That can leave one cell's modulus a fifth too high. The moduli are Voigt's averages, an upper bound. Neighbours are counted within 0.4 Å of the sum of their covalent radii but not across four-membered rings, and their means are over the atoms. The mean bond length averages each kind of bond's median. The formation energy is from the elements' crystals and molecules, whose runs had their own cutoff and k-meshes, with no correction. The electrons' responses are plain r²SCAN's. The spectrum is our DFT code's, of independent electrons on a 2×2×2 mesh, with the empty bands raised by HSE06's shift. Tauc's line is fitted where α is 100,000 to 400,000 per cm. The index is at 1550 nm, from that spectrum alone. The index leaves out the defects' absorption, below the Tauc gap or under 0.25 eV in r²SCAN. From that cut up to the foot of the range of Tauc's fit, or to 0.2 eV above the cut if that is higher, ε₂ is capped by a curve of Tauc's form, (1 − cut/E)², which is scaled to meet the spectrum there, so that ε₂ falls to zero with no step. That shape is a choice. The index's standard error holds the cut and the cap still. A nearly gapless cell's index can be a fifth from the others'. The gap between a cell's HSE06 levels is left out where its gap at Γ in r²SCAN+rVV10 is under 0.25 eV, as such a cell may have a lower state with spin.", "check_against_measurements": {"summary": "Against measurements on chalcogenide films and glasses, this method's mean error, and its root-mean-square error in a change, were: density 3% low and 4% (32 cases, and 1 with no value); Young's modulus 14% low and 20% (32 cases); index 7% high and 11% (18 cases); dielectric constant κ 4% high and 24% (8 cases, and 2 with no value); Tauc gap 22% low and 29% (27 cases). Over amorphous materials of all sorts, they were 1% high and 2% for 50 bond lengths, and 1% high and 13% for 53 coordination numbers. Between like materials the Tauc gap did no better than predicting no change. There were too few cases to judge dielectric constant κ. No formation energy or thermal conductivity was compared. The check didn't have the cap on the spectrum, or our DFT code's relaxation, spectra and levels, so the errors with those are untested.", "properties": {"density": {"bar": "met", "least_change_taken_as_resolved": "10%"}, "Young's modulus": {"bar": "missed, with an error in a change of 20%, against a bar of 13% and 44% for predicting no change", "least_change_taken_as_resolved": "22%"}, "refractive index": {"bar": "missed, with an error in a change of 11%, against a bar of 3.5% and 22% for predicting no change", "least_change_taken_as_resolved": "13%"}, "mean bond length": {"bar": "missed, with an error in a change of 2.7% among films, against a bar of 2% and 22% for predicting no change", "least_change_taken_as_resolved": "4%"}, "mean coordination number": {"bar": "missed, with an error in a change of 13% (15% among films), against a bar of 10% and 69% for predicting no change", "least_change_taken_as_resolved": "17%"}}, "failed": {"Tauc gap, between like materials": "an error in a change of 29%, against a bar of 9% and 24% for predicting no change"}}, "density_g_per_cm3": {"mean": 5.866, "standard_error": 0.009, "cells": 6}, "youngs_modulus_gpa": null, "refractive_index": {"mean": 4.956, "standard_error": 0.044, "cells": 6}, "tauc_gap_ev": {"mean": 0.675, "standard_error": 0.024, "cells": 6}, "mean_coordination": {"mean": 2.587, "standard_error": 0.048, "cells": 6}, "mean_bond_length_angstrom": {"mean": 2.884, "standard_error": 0.008, "cells": 6}, "formation_energy_ev_per_atom": {"mean": 0.023, "standard_error": 0.002, "cells": 6}, "reuss_lower_bound_on_youngs_modulus_gpa": null, "neighbours": {"Sb": {"Te": {"number": 3.317, "median_distance_angstrom": 2.894}}, "Te": {"Sb": {"number": 1.421, "median_distance_angstrom": 2.894}, "Te": {"number": 0.852, "median_distance_angstrom": 2.853}}}, "spectrum": {"note": "Near and below the gap it includes the defect states that so fast a quench leaves. There one cell's transition can dominate, and so coarse a mesh can exaggerate it.", "photon_energy_ev": [0.2, 0.7, 1.2, 1.7, 2.2, 2.7, 3.2, 3.7], "epsilon_2": [0.0, 4.538, 10.692, 19.505, 24.263, 22.763, 18.613, 13.998]}, "each_cells_hse06_gap_between_levels_at_gamma_ev": null, "hse06_shift_of_the_spectrum_ev": 0.258, "each_cells_refractive_index": [5.155, 4.906, 4.852, 4.973, 4.895, 4.952], "notes_on_the_results": {"why_null": "Values of each_cells_hse06_gap_between_levels_at_gamma_ev, youngs_modulus_gpa and reuss_lower_bound_on_youngs_modulus_gpa that aren't known to be sound are left out.", "remarks": ["5 of the 6 melts showed Bragg peaks at first, and ended amorphous only when cooled again, faster.", "Cell 1 gave no response to a field. As VASP had left it, its gap in r²SCAN is under 0.25 eV, which is too narrow for a finite field.", "Cell 2 gave no response to a field. As VASP had left it, its gap in r²SCAN is under 0.25 eV, which is too narrow for a finite field.", "Cell 3 gave no response to a field. As VASP had left it, its Born charges missed their sum rule by over 0.1 e an atom, as a stalled run's can, and it is left out.", "Cell 4 gave no response to a field. As VASP had left it, its gap in r²SCAN is under 0.25 eV, which is too narrow for a finite field.", "HSE06's highest filled and lowest empty levels at Γ may be a defect's.", "HSE06's shift is how much further apart it puts the six levels on each side of the gap, on average, than r²SCAN does.", "Tauc's line is fitted to the cells' mean r²SCAN spectrum of independent electrons, raised by HSE06's shift, where α is 100,000 to 400,000 cm⁻¹.", "The cells that have a spectrum have a mean density of 5.866 g/cm³.", "These cells' mean spectrum absorbs at the index's wavelength (α is about 30,000 cm⁻¹, before any cap), so that figure is the real part.", "The index depends on the place and the shape of its cut. With a linear ramp from 0.2 eV below the cut to 0.2 eV above it, in place of the cap, it would be 4.935."]}, "run_times": ["melt and quench on a learned NEP in LAMMPS, and an anneal on PET-MAD-S 1.6, 6 runs (100 atoms): 824 to 1,318 s each on 4 vCPUs (AMD EPYC).", "r²SCAN+rVV10 relaxation in our DFT code, 6 runs (100 atoms): 191 to 348 s each on 8 vCPUs (AMD EPYC, Intel Xeon).", "r²SCAN optical spectrum and HSE06 levels in our DFT code, 6 runs (100 atoms): 181 to 513 s each on 16 vCPUs (AMD EPYC, Intel Xeon)."]}